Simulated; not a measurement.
{"subject": "Diffusion of one Ru adatom on Cu(111) with Bi in a quarter of its top layer", "series": ["Adatoms on Cu(111) with Bi in a quarter of its top layer, in which the adatom changes", "Ru adatoms on Cu(111), with a solute in a quarter of its top layer, in which the solute changes"], "substrate": "The cell has Bi₄Cu₆₀ and one adatom, in 10.07 × 10.07 Å at 60°, and is 21.7 Å high. It was cut from the fcc crystal (a = 3.561 Å in r²SCAN+rVV10), with close-packed rows along x, and its lowest 32 atoms are held. The added element's arrangement is a chosen model, p(2×2), and wasn't compared with others, such as mixed, clustered or misfitted ones. The clean slab was relaxed in each semilocal method, also from one random shake, which found nothing lower by over 0.02 eV. No other reconstruction was tried, whatever the real face does.", "method": {"r²SCAN+rVV10": "Plane-wave PAW in our DFT code, with a cutoff of 450 eV (the middle of a smooth one), 3 × 3 k-points centred on Γ, Gaussian smearing of 0.15 eV extrapolated to zero, and a dipole correction. Spin is collinear, with a free moment. Each site and saddle is converged to 0.03 eV/Å on DFT's own forces, and each saddle's DFT curvature along its path is negative or nearly zero, unless a doubt says otherwise. Forces had an SCF tolerance of 1e-6 eV an atom, which is looser than the default. Each energy had the default, and the program's search for lower electronic states.", "PBEsol": "Converged in the same way at its own lattice constant (+0.1%), with a cutoff of 420 eV. Its points began at r²SCAN+rVV10's, and it had no search of its own for other sites or paths.", "RPBE": "Converged in the same way at its own lattice constant (+3.2%), with a cutoff of 420 eV. Its points began at r²SCAN+rVV10's, and it had no search of its own for other sites or paths.", "search": "The learned potential PET-MAD-S v1.6.0 and then PET-OMat-S v1.0.0, corrected to this case's 37 r²SCAN+rVV10 points, proposed the structures. From 10 unlike places it found 2 sites and traced 1 path between sites, and 5 exchanges with one surface atom, of which DFT followed the lowest if it came within about 0.6 eV of the hops. Every energy here is DFT's, but which sites a saddle joins, and the stability of each point in other directions, rest on that corrected potential.", "left_out": "The energies have no zero-point or thermal part, and no spin–orbit coupling. The cell is neutral, and the surface has no defects but those named."}, "known_errors": ["No measurement on a strained, capped, alloyed or partly covered metal was compared. Against 87 measured barriers on flat faces, mostly of metals, r²SCAN+rVV10's median error is 26% (0.08 eV), more often too high than too low, which misses our mark of 20%. Between cases that share an adatom or a substrate and differ by over 0.1 eV, it has the right order in 169 of 186 pairs, with a mean error of 47% of the mean difference. The measurements have errors too, and those of different laboratories sometimes differ severalfold. On the 67 that all three have, the median errors are 25% in r²SCAN+rVV10, 26% in PBEsol and 19% in RPBE.", "Against 26 measured adsorption energies of metal atoms, nearly all on metals, r²SCAN+rVV10's median error is 26% (0.53 eV; always guessing the measured median gives 15%), and it binds too strongly in 21. That misses our mark of 10%.", "A harder search from other starts, begun on another potential, was made for 24 random cases of this sort. It changed none of 31 barriers by over 0.03 eV, and 2 more had a value in only one of the searches. Rearranged structures are only met by chance, and it met one over 0.1 eV below the usual search's lowest in 1 of those cases. In one its lowest site was 1.6 eV (20%) higher.", "In 15 random cases on flat metals, two more layers with a finer k-mesh and more vacuum changed barriers by a mean of 0.01 eV (2% of their mean size) and at most 0.03 eV, and adsorption energies by a mean of 0.04 eV (1% or less of their mean size) and at most 0.14 eV. In 1 case the larger cell gave no barrier. In one more the two cells' lowest sites were unlike structures, 2.8 eV apart.", "In 11 random cases on flat metals, a wider cell changed barriers by a mean of 0.01 eV (3% of their mean size) and at most 0.07 eV, and adsorption energies by a mean of 0.04 eV (1% of their mean size) and at most 0.11 eV. In one more the two cells' lowest sites were unlike structures, 1.1 eV apart."], "meanings": "An adsorption energy is from the clean slab and the free atom, and is negative where the atom binds. A barrier for hopping is the highest saddle on the lowest route that was found from the adatom's lowest site to a copy of it, less that site's energy. A structure counts as rearranged, and not as a site, if an atom of the slab has left its place, or if the adatom lies over 2 Å below where it would touch the slab from above (by covalent radii). In an exchange the adatom takes a surface atom's place, and that atom becomes the adatom. Its barrier also counts from the lowest site.", "doubts": ["Some of these results are doubtful; see the notes after them."], "energies_eV": {"barrier for hopping, in the easiest direction": {"r²SCAN+rVV10": 0.628, "PBEsol": 0.641, "RPBE": 0.564}, "barrier for exchange with a surface atom": {"r²SCAN+rVV10": 0.923, "PBEsol": 1.018, "RPBE": 0.795}, "adsorption energy": {"r²SCAN+rVV10": -3.809, "PBEsol": -4.624, "RPBE": -3.259}, "energy after an exchange, from the adatom's lowest site": {"r²SCAN+rVV10": -1.506}, "adsorption energy in the rearranged structure": {"r²SCAN+rVV10": -5.538}}, "agreement_between_methods": ["The barrier for hopping spans 0.077 eV among these 3 methods, or 13% of their mean size.", "The adsorption energy spans 1.365 eV among these 3 methods, or 35% of their mean size.", "Of the easiest hop and exchange, the easiest hop is lower in r²SCAN+rVV10, PBEsol and RPBE.", "They agree on the sign of each energy that more than one of them gives."], "second_code": "A repeat in VASP gives no value, as it seems to have ended in another electronic state, with a force of 0.59 eV/Å on a free atom.", "rates_per_second": {"about": "At 25, 100, 250 and 400 °C, for crossing one copy of that saddle from the site that its barrier counts from, by transition-state theory with no tunnelling or recrossing. Every method takes r²SCAN+rVV10's prefactors, which treat the adatom alone, on a held slab, as a quantum harmonic oscillator. The prefactors haven't been checked against measurements, and an error of 0.1 eV in a barrier changes a rate 49-fold at 25 °C and 5.6-fold at 400 °C.", "hopping, in the easiest direction": {"prefactor": "2.6e12, 2.6e12, 2.6e12, 2.6e12 (from vibrations of 3.3, 3.3 and 4.9 THz at the site, and 4.0 and 5.2 THz across the saddle)", "r²SCAN+rVV10": "6.3e1, 8.5e3, 2.3e6, 5.1e7", "PBEsol": "3.8e1, 5.7e3, 1.7e6, 4.1e7", "RPBE": "7.6e2, 6.2e4, 9.5e6, 1.5e8", "fastest_over_slowest": "20, 11, 5.5, 3.8"}, "exchange with a surface atom": {"prefactor": "2.6e12, 2.6e12, 2.6e12, 2.6e12 (assumed to be that for hopping in the easiest direction, so these rates may be tenfold off or more)", "r²SCAN+rVV10": "6.5e-4, 8.8e-1, 3.3e3, 3.2e5", "PBEsol": "1.6e-5, 4.6e-2, 4.0e2, 6.2e4", "RPBE": "9.4e-2, 4.7e1, 5.7e4, 2.9e6", "fastest_over_slowest": "5.9e3, 1.0e3, 1.4e2, 47"}}, "routes_in_r²SCAN+rVV10": {"barrier for hopping, in the easiest direction": "Routes of this height span the whole plane. On the corrected potential one of them has 2 moves, of 2.9 and 2.9 Å, and advances by (-5.0, 0.0) Å.", "barrier for exchange with a surface atom": "On the corrected potential the Bi atom that is pushed out ends 3.6 Å from where the adatom was."}, "sites_and_saddles_in_r²SCAN+rVV10": {"lowest site": {"place": "an fcc hollow (above no atom of the second layer)", "nearest_neighbours_A": "3 Cu at 2.50, 3 Bi at 2.92", "height_over_the_clean_slab's_outermost_atom_A": 0.93, "most_displaced_atom_of_the_slab": "Bi, by 0.25 Å", "adatom's_Bader_charge_e": -0.07, "adatom's_Hirshfeld_moment_muB": 1.97, "cell's_moment_muB": 2.04, "change_in_the_work_function_eV": -0.09, "atoms_around_the_adatom_A": "Ru 0.00 0.00 0.00; Cu 1.29 -0.74 -2.01; Cu 0.00 1.49 -2.01; Cu -1.29 -0.75 -2.01; Bi 2.46 1.42 -0.68; Bi 0.00 -2.84 -0.68; Bi -2.46 1.42 -0.68"}, "saddle of the hop": {"energy_over_the_lowest_site_eV": 0.628, "place": "0.4 Å from the site atop an atom", "nearest_neighbours_A": "1 Cu at 2.31, 1 Cu at 2.64, 1 Bi at 2.68, 1 Bi at 2.83", "height_over_the_clean_slab's_outermost_atom_A": 0.87, "most_displaced_atom_of_the_slab": "Bi, by 0.63 Å", "adatom's_Bader_charge_e": -0.05, "adatom's_Hirshfeld_moment_muB": 1.98, "cell's_moment_muB": 2.2, "change_in_the_work_function_eV": 0.01, "adatom's_rough_share_of_the_motion_along_the_path": 0.86, "atoms_around_the_adatom_A": "Ru 0.00 0.00 0.00; Cu -0.53 0.31 -2.23; Cu 1.97 -0.06 -1.76; Bi 1.09 -2.42 -0.38; Bi -1.62 2.27 -0.51; Cu -1.36 -1.97 -1.75; Cu 0.85 2.26 -1.81; Cu -2.89 0.10 -1.85; Cu 0.89 -0.65 -3.93; Bi 3.41 2.22 -0.94"}, "saddle of the exchange": {"energy_over_the_lowest_site_eV": 0.923, "nearest_neighbours_A": "2 Cu at 2.40, 1 Bi at 2.56, 1 Cu at 2.82, 1 Cu at 2.83", "height_over_the_clean_slab's_outermost_atom_A": 0.55, "most_displaced_atom_of_the_slab": "Bi, by 1.67 Å, with its neighbours 1 Ru at 2.56, 2 Cu at 2.64 Å", "adatom's_Bader_charge_e": -0.09, "adatom's_Hirshfeld_moment_muB": 2.0, "cell's_moment_muB": 2.33, "change_in_the_work_function_eV": 0.1, "adatom's_rough_share_of_the_motion_along_the_path": 0.54, "atoms_around_the_adatom_A": "Ru 0.00 0.00 0.00; Cu 1.30 1.08 -1.69; Cu -1.32 1.08 -1.69; Bi -0.03 -2.52 0.48; Cu 2.16 -1.18 -1.38; Cu -2.17 -1.18 -1.38; Cu -0.01 3.18 -1.55; Cu -0.01 0.23 -3.59; Bi 2.48 3.10 -0.38; Bi -2.51 3.11 -0.39; Cu 1.26 -3.46 -1.63; Cu -1.28 -3.47 -1.63; Cu 3.74 0.96 -1.57; Cu -3.76 0.96 -1.57"}, "end of the exchange": {"energy_over_the_lowest_site_eV": -1.506, "nearest_neighbours_A": "2 Cu at 2.48, 2 Cu at 2.52, 1 Bi at 2.53, 2 Cu at 2.53, 1 Cu at 2.54, 2 Cu at 2.59", "height_over_the_clean_slab's_outermost_atom_A": -1.01, "most_displaced_atom_of_the_slab": "Bi, by 1.69 Å, with its neighbours 1 Ru at 2.53, 1 Cu at 2.73, 1 Cu at 2.74 Å", "adatom's_Bader_charge_e": -0.32, "adatom's_Hirshfeld_moment_muB": 0.0, "change_in_the_work_function_eV": 0.08, "atoms_around_the_adatom_A": "Ru 0.00 0.00 0.00; Cu -2.48 -0.02 0.02; Cu -1.22 2.16 0.02; Cu -1.23 -2.20 0.03; Cu 1.29 2.16 0.03; Bi 1.06 -0.60 2.22; Cu -1.25 -0.76 -2.07; Cu 0.04 1.46 -2.07; Cu 1.31 -0.75 -2.05; Cu 1.32 -2.23 0.03; Cu 2.59 -0.02 0.02; Cu -2.48 1.43 -2.03; Cu 0.04 -2.93 -2.03; Cu 2.56 1.43 -2.03"}, "other site 1": {"energy_over_the_lowest_site_eV": 0.077, "place": "an hcp hollow (above an atom of the second layer)", "nearest_neighbours_A": "3 Cu at 2.51, 3 Bi at 2.92", "height_over_the_clean_slab's_outermost_atom_A": 0.95, "most_displaced_atom_of_the_slab": "Bi, by 0.25 Å", "adatom's_Bader_charge_e": -0.07, "adatom's_Hirshfeld_moment_muB": 2.01, "cell's_moment_muB": 2.09, "change_in_the_work_function_eV": -0.08, "atoms_around_the_adatom_A": "Ru 0.00 0.00 0.00; Cu 1.29 0.74 -2.02; Cu -1.29 0.74 -2.02; Cu 0.00 -1.49 -2.02; Bi 2.46 -1.42 -0.70; Bi 0.00 2.84 -0.70; Bi -2.46 -1.42 -0.70; Cu 0.00 0.00 -4.02"}, "rearranged structure": {"energy_over_the_lowest_site_eV": -1.728, "nearest_neighbours_A": "1 Cu at 2.54, 2 Cu at 2.55, 1 Cu at 2.56, 1 Cu at 2.58, 1 Cu at 2.59, 1 Cu at 2.60, 1 Bi at 2.61, 1 Cu at 2.64, 1 Bi at 2.69", "height_over_the_clean_slab's_outermost_atom_A": -0.9, "most_displaced_atom_of_the_slab": "Bi, by 3.78 Å, with its neighbours 1 Cu at 2.57, 1 Ru at 2.61, 1 Cu at 2.67 Å", "adatom's_Bader_charge_e": -0.32, "adatom's_Hirshfeld_moment_muB": 0.0, "change_in_the_work_function_eV": 0.06, "atoms_around_the_adatom_A": "Ru 0.00 0.00 0.00; Cu -1.28 -2.20 -0.08; Cu 1.25 2.22 -0.08; Cu 1.23 -2.23 -0.10; Cu -0.02 1.43 -2.12; Cu -1.30 2.23 -0.11; Cu -1.27 -0.75 -2.14; Cu 1.26 -0.76 -2.15; Bi -1.51 0.65 2.03; Cu -2.63 -0.06 -0.18; Bi 2.50 -0.03 1.01; Cu 2.49 1.41 -2.11; Cu -2.53 1.44 -2.15; Cu -0.02 -2.94 -2.14"}}, "clean_surface": {"work_function_eV": {"r²SCAN+rVV10": 4.06, "PBEsol": 3.99, "RPBE": 3.81}}, "free_atom": {"moment_muB": {"r²SCAN+rVV10": 4.0, "PBEsol": 4.0, "RPBE": 4.0}}, "notes_on_the_results": {"doubts": ["The search met a structure in which the atom has gone beneath the surface, or displaced or reacted with its atoms, and which is 1.73 eV lower in r²SCAN+rVV10. So any barriers are those of a metastable adatom, and the barrier to that structure, which wasn't calculated, may be lower.", "At the saddle of the hop the curvature along the estimated path is +0.21 eV/Å² in RPBE, so it may be a shallow dip beside a slightly higher saddle.", "The methods give the adatom unlike spins at its lowest site, with 2.0 μB in r²SCAN+rVV10, 0.8 μB in PBEsol and 1.5 μB in RPBE."]}, "run_times": ["r²SCAN+rVV10 relaxation of a bulk metal in our DFT code (1 atoms): 8 s on 8 vCPUs (AMD EPYC).", "r²SCAN+rVV10 relaxation of a clean slab in our DFT code (64 atoms): 312 s on 16 vCPUs (AMD EPYC).", "search for sites and paths on the learned potential PET-MAD-S v1.6.0 (65 atoms): 310 s on 8 vCPUs (AMD EPYC).", "r²SCAN+rVV10 single points that steer the search in our DFT code, 9 runs (65 atoms): 52 to 490 s each on 16 vCPUs (AMD EPYC, Intel Xeon, Intel Xeon 6975P-C).", "search for sites and paths on the learned potential PET-OMat-S v1.0.0, corrected to the DFT points so far, 4 runs (65 atoms): 254 to 341 s each on 8 vCPUs (AMD EPYC).", "r²SCAN+rVV10 points that settle a minimum, and its search for lower states, in our DFT code, 4 runs (65 atoms): 337 to 851 s each on 16 vCPUs (AMD EPYC, AMD EPYC 9755, Intel Xeon, Intel Xeon Platinum 8488C).", "r²SCAN+rVV10 points that settle a saddle, and its search for lower states, in our DFT code, 3 runs (65 atoms): 338 to 990 s each on 16 vCPUs (AMD EPYC, Intel Xeon).", "r²SCAN+rVV10 single point of a clean slab, with the search for lower states, in our DFT code (64 atoms): 380 s on 16 vCPUs (AMD EPYC).", "r²SCAN+rVV10 states of a free atom in our DFT code (1 atoms): 40 s on 8 vCPUs (AMD EPYC).", "r²SCAN+rVV10 single points for the adatom's vibrations in our DFT code, 2 runs (65 atoms): 386 to 607 s each on 16 vCPUs (AMD EPYC).", "PBEsol relaxation of a bulk metal in our DFT code (1 atoms): 7 s on 8 vCPUs (AMD EPYC).", "PBEsol relaxation of a clean slab in our DFT code, 2 runs (64 atoms): 27 to 237 s each on 16 vCPUs (AMD EPYC).", "PBEsol single point of a clean slab, with the search for lower states, in our DFT code (64 atoms): 233 s on 16 vCPUs (AMD EPYC).", "PBEsol states of a free atom in our DFT code (1 atoms): 14 s on 8 vCPUs (AMD EPYC).", "PBEsol points that settle a minimum, and its search for lower states, in our DFT code, 2 runs (65 atoms): 273 to 630 s each on 16 vCPUs (AMD EPYC 9R45, Intel Xeon).", "PBEsol points that settle a saddle, and its search for lower states, in our DFT code, 2 runs (65 atoms): 425 to 485 s each on 16 vCPUs (AMD EPYC, Intel Xeon).", "RPBE relaxation of a bulk metal in our DFT code (1 atoms): 6 s on 8 vCPUs (AMD EPYC).", "RPBE relaxation of a clean slab in our DFT code, 2 runs (64 atoms): 33 to 315 s each on 16 vCPUs (AMD EPYC).", "RPBE single point of a clean slab, with the search for lower states, in our DFT code (64 atoms): 286 s on 16 vCPUs (AMD EPYC).", "RPBE states of a free atom in our DFT code (1 atoms): 16 s on 8 vCPUs (AMD EPYC).", "RPBE points that settle a minimum, and its search for lower states, in our DFT code, 2 runs (65 atoms): 231 to 330 s each on 16 vCPUs (AMD EPYC, Intel Xeon 6975P-C).", "RPBE points that settle a saddle, and its search for lower states, in our DFT code, 2 runs (65 atoms): 822 to 1,066 s each on 16 vCPUs (Intel Xeon)."]}